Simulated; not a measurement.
{"formula": "Y2Mn2O7", "space_group": "Fd-3m", "property": "surface energy and band edges", "of": {"face": "(2 1 0)", "terminations": ["O (out of 3 O), with O at 0.21 Å, 2 Y (out of Y2Mn2) at 0.55 Å, O at 0.90 Å, 2 O (out of 3 O) at 1.11 Å and O at 1.32 Å beneath it as cut", "O (out of 3 O), with O at 0.41 Å, 2 Mn (out of Y2Mn2) at 0.55 Å, O at 0.69 Å, 2 O (out of 3 O) at 1.11 Å and O at 1.32 Å beneath it as cut"]}, "method": {"name": "r²SCAN+U (U = 1.7 eV on Mn) on a slab, with HSE06 for the band edges that are marked so", "program": "dft"}, "notes": ["The cut isn't flat, but goes round some atoms.", "The cut breaks 16.4 Y–O (2.15 to 2.44 Å) and 9.1 Mn–O (1.92 Å) bonds per nm², for the two new faces together.", "The slab's two sides differ, so its energy and stress are their means, and any pair of numbers is in the order of the terminations.", "With a U, the d or f electrons at a face may have several states, and no other was sought.", "The slab is bare and stoichiometric. A learned potential (PET-OMat) chose its cut and starting positions, from which r²SCAN+U relaxed it, with its middle held.", "The remaining notes are on the crystal's structure and ground state.", "In our tests on oxides, the gap in r²SCAN with a U missed measured ones by 0.5 eV on average, and was about as often too wide as too narrow.", "r²SCAN+U can choose the wrong magnetic order, or give one to a crystal that really has none."], "caution": "Some of these results are doubtful; see the notes after them.", "structure": {"origin_choice": 2, "cell": {"a": 9.915}, "sites": [["Y", "16c", 0, 0, 0], ["Mn", "16d", 0.5, 0.5, 0.5], ["O", "8a", 0.125, 0.125, 0.125], ["O", "48f", 0.4218, 0.125, 0.125]], "relaxed_in": "r²SCAN+U (U = 1.7 eV on Mn)", "starting_structure": "a measured one from the Crystallography Open Database", "slab": {"atoms": 176, "thickness_A": 17.7, "surface_cell": {"a": 9.91, "b": 12.14, "gamma": 114.1}}}, "values": {"mean_surface_energy_J_per_m2": null, "ionisation_energy_eV": null, "electron_affinity_eV": null}, "ground_state": {"method": "r²SCAN+U", "program": "dft", "energy_above_hull_meV_per_atom": 0, "magnetic_order": "ferromagnetic"}, "notes_on_the_results": {"notes": ["The slab, or the cell that it's set against, may not have kept the crystal's state of spins and orbitals, since the slab has under a quarter of that cell's gap. So its figures are unreliable, and none is given as a value."], "on_the_method": {"known_error": "None applies, since it gives no value."}}, "run_times": {"this_property": ["The learned potential PET-OMat, first guess at the structure, which DFT may not use (22 atoms): 8 s on 4 vCPUs (AMD EPYC).", "The learned potential PET-OMat, screening and relaxations of candidate slabs, 9 runs: from 11 s (at most 96 atoms) to 6.5 min (at most 200 atoms, 4 faces) on 16 vCPUs (AMD EPYC), summing to 19 min.", "r²SCAN+U single point, 22 runs (spin-polarised): from 24 s (22 atoms, 66 k-points) to 14 min (110 atoms, 32 k-points, cell with vacuum) on 16 vCPUs (AMD EPYC), summing to 1.8 h.", "r²SCAN+U single point, 4 runs (22 atoms, spin-polarised): from 23 s (45 k-points) to 2.5 min (768 k-points) on 4 vCPUs, summing to 4.2 min.", "r²SCAN+U single point, 7 runs (spin-polarised, cell with vacuum): from 7.5 min (198 atoms, 8 k-points) to 46 min (176 atoms, 32 k-points) on 32 vCPUs, summing to 2.9 h.", "r²SCAN+U single point, 2 runs (spin-polarised): 4 s (22 atoms, 136 k-points) and 11 s (132 atoms, 8 k-points, cell with vacuum) on one H100 GPU.", "r²SCAN+U relaxation in a fixed cell, 4 runs (spin-polarised, cell with vacuum): from 6.4 min (110 atoms, 9 k-points, 7 steps) to 16 min (176 atoms, 6 k-points, 8 steps) on 16 vCPUs (AMD EPYC), summing to 38 min.", "r²SCAN+U relaxation in a fixed cell, 4 runs (spin-polarised, cell with vacuum): from 6.1 min (110 atoms, 18 k-points, 6 steps) to 17 min (176 atoms, 18 k-points, 6 steps) on 32 vCPUs (AMD EPYC), summing to 46 min.", "r²SCAN+U relaxation in a fixed cell (132 atoms, 3 k-points, spin-polarised, cell with vacuum, 14 steps): 16 s on one H100 GPU.", "r²SCAN+U single point with band energies, 2 runs (spin-polarised, cell with vacuum): 14 min (198 atoms, 8 k-points, bands at 14 k-points) and 18 min (176 atoms, 32 k-points, bands at 15 k-points) on 32 vCPUs (AMD EPYC).", "r²SCAN+U single point with band energies (22 atoms, 3×3×3 k-mesh, bands at 1 k-point, spin-polarised): 12 s on 4 vCPUs (AMD EPYC).", "HSE06 single point with band energies (22 atoms, 3×3×3 k-mesh, bands at 1 k-point, spin-polarised): 34 s on 16 vCPUs (AMD EPYC).", "HSE06 single point, out of memory (110 atoms, 9 k-points, spin-polarised, cell with vacuum): 65 s on 16 vCPUs (AMD EPYC).", "r²SCAN+U single point with band energies, 2 runs (bands at 14 k-points, spin-polarised, cell with vacuum): 17 min (198 atoms, 8 k-points) and 18 min (176 atoms, 9 k-points) on 16 vCPUs (AMD EPYC).", "r²SCAN+U single point, 3 runs (spin-polarised, cell with vacuum): from 1.9 min (132 atoms, 3 k-points) to 9.9 min (198 atoms, 8 k-points) on 16 vCPUs (AMD EPYC), summing to 14 min.", "HSE06 single point, 2 runs (spin-polarised, cell with vacuum): 15 min (110 atoms, 4 k-points) and 17 min (132 atoms, 3 k-points) on 16 vCPUs (AMD EPYC).", "HSE06 single point (132 atoms, 3 k-points, spin-polarised, cell with vacuum): 15 min on 32 vCPUs (Intel Xeon).", "Together these used 209 vCPU-hours and 32 s of an H100.", "These runs were for 8 cuts of its faces together."]}}